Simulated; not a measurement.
{"formula": "PdSnS", "space_group": "P2_13", "property": "spin–orbit splittings at the band edges", "method": {"name": "r²SCAN with spin–orbit coupling", "program": "dft", "known_error": "In our tests on 11 semiconductors with no atom heavier than tellurium, r²SCAN's split-off energies were typically 5% under the measured ones (in Carrier and Wei, arXiv:cond-mat/0403409), while its gaps are usually too narrow, and its spin splittings have had only one test against measurement (Sakano et al., arXiv:1205.3005)."}, "notes": ["The bands, and so the gap, were made self-consistent with spin–orbit coupling, with no atom moved.", "Coordinates of k are in the reciprocal axes of the conventional cell."], "caution": "The crystal's structure or ground state is in some doubt; see the notes after the results.", "values": {"r²SCAN_gap_without_the_coupling_eV": 0.21, "r²SCAN_gap_with_the_coupling_eV": 0.18, "valence_top_at": "near k = (0.38, 0, 0.31)", "conduction_bottom_at": "near k = (0.12, 0, 0.04)", "valence_spin_splitting_meV": 68, "conduction_spin_splitting_meV": 12}, "structure": {"cell": {"a": 6.172}, "sites": [["Pd", "4a", 0.0109, 0.0109, 0.0109], ["Sn", "4a", 0.3845, 0.3845, 0.3845], ["S", "4a", 0.6215, 0.6215, 0.6215]], "relaxed_in": "r²SCAN", "starting_structure": "a calculated one, made by putting other elements into a structure from the Materials Project or the Crystallography Open Database and relaxing it with the learned potential PET-OMat"}, "ground_state": {"method": "r²SCAN", "program": "dft", "energy_above_hull_meV_per_atom": 0, "magnetic_order": "none"}, "notes_on_the_results": {"notes": ["Without the coupling, neither edge is a threefold level that lies clear of the other bands, so no split-off energy is given.", "Spins at the valence edge: the band's two branches lie 68 meV apart. The edge is a valley away from the k-points at which time reversal makes them meet, so it has no linear coefficient.", "Spins at the conduction edge: the band's two branches lie 12 meV apart. The edge lies 0.134 Å⁻¹ from Γ, where time reversal makes them meet, and 155 meV lower than the band there. That is more than the splitting, so the edge has been moved by something else, and no linear coefficient describes it.", "The remaining notes are on the crystal's structure and ground state.", "Learned potentials relaxed some other structures of this formula and put them higher, and DFT didn't calculate them, so one may still be lower.", "In r²SCAN, a gap as narrow as this crystal's is often half the real one, or less."]}, "run_times": {"this_property": ["r²SCAN+SOC single point with band energies (12 atoms, 54 k-points, with a search for the band edges over many further k-points): 39 s on 16 vCPUs (AMD EPYC)."]}}